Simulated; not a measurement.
{"formula": "MgTiCuZn", "space_group": "F-43m", "property": "relaxed structure and formation energy", "method": {"name": "r²SCAN", "program": "dft", "known_error": "On alloys and other crystals with few anions or none in our tests, it missed measured formation enthalpies by 0.05 eV per atom and volumes by 1.5% on average. Its competing phases and elements may have used any of our builds. Put on one zero, their energies agreed within 0.13 meV per atom in nine of ten, but about one magnetic run in fifty ended in another state."}, "notes": ["A learned potential took the relaxation's first steps, and DFT finished it. No distortion of lower symmetry was looked for, except any that an order of spins or orbitals brings, so the crystal may be unstable against one.", "The hull is built from a list of measured and predicted phases of these elements, in the same method. Most of those were relaxed by a learned potential and then loosely by DFT, which in a few left the potential's cell as it was.", "In our tests the cohesive energies of 22 transition metals missed by 0.4 eV per atom on average, and a compound carries its elements' errors in proportion.", "The states at the Fermi level are averaged over about 0.1 eV.", "The formation energy is relative to hcp Mg, ω-Ti (lower in r²SCAN than its usual form), fcc Cu and hcp Zn.", "Our list of phases has no other structure of this formula, so none was compared."], "values": {"formation_energy_eV_per_atom": -0.114, "energy_above_hull_meV_per_atom": 74, "cohesive_energy_eV_per_atom": 3.05, "band_gap_eV": 0.0, "states_at_fermi_level_per_eV_per_atom": 0.51, "unenhanced_sommerfeld_coefficient_mJ_per_K2_per_mol_of_atoms": 1.2, "density_g_per_cm3": 5.54, "volume_Å3_per_atom": 15.06, "magnetic_order": "none", "dimensions_of_bonding": 3, "is_polar": false, "nearest_neighbours_Å": {"Mg–Cu": 2.69, "Mg–Zn": 2.69, "Ti–Cu": 2.69}, "neighbours": {"Mg": "4 Zn at 2.69 Å, 4 Cu at 2.69 Å and 6 Ti at 3.11 Å", "Ti": "4 Cu at 2.69 Å, 4 Zn at 2.69 Å and 6 Mg at 3.11 Å", "Cu": "4 Mg at 2.69 Å, 4 Ti at 2.69 Å and 6 Zn at 3.11 Å", "Zn": "4 Mg at 2.69 Å, 4 Ti at 2.69 Å and 6 Cu at 3.11 Å"}, "lowest_mixture_of_other_formulas": [{"formula": "TiZn", "space_group": "P4/mmm", "share_of_atoms": 0.417, "formation_energy_eV_per_atom": -0.263, "structure_is_by_analogy": true}, {"formula": "Mg2Cu", "space_group": "Fddd", "share_of_atoms": 0.25, "formation_energy_eV_per_atom": -0.095, "structure_is_from": "the Materials Project"}, {"formula": "Mg2Cu3Zn", "space_group": "P6_3/mmc", "share_of_atoms": 0.25, "formation_energy_eV_per_atom": -0.173, "structure_is_from": "Alexandria"}, {"formula": "TiCu", "space_group": "P4/nmm", "share_of_atoms": 0.083, "formation_energy_eV_per_atom": -0.143, "structure_is_from": "the Materials Project"}], "energy_above_that_mixture_meV_per_atom": 74}, "structure": {"cell": {"a": 6.222}, "sites": [["Mg", "4a", 0, 0, 0], ["Ti", "4b", 0.5, 0.5, 0.5], ["Cu", "4c", 0.25, 0.25, 0.25], ["Zn", "4d", 0.75, 0.75, 0.75]], "relaxed_in": "r²SCAN", "before_relaxation": {"source": "a calculated one from the Open Quantum Materials Database", "space_group": "F-43m", "cell": {"a": 6.243}, "sites": [["Mg", "4a", 0, 0, 0], ["Ti", "4b", 0.5, 0.5, 0.5], ["Cu", "4c", 0.25, 0.25, 0.25], ["Zn", "4d", 0.75, 0.75, 0.75]]}}, "notes_on_the_results": {"notes": ["No lower state came from starting with parallel or opposed spins."]}, "run_times": {"relaxation_and_ground_state": ["The learned potential PET-MAD, first guess at the structure, which DFT may not use (4 atoms): 18 s on 4 vCPUs (Intel Xeon).", "r²SCAN single point, 7 runs: from 4 s (4 atoms, 8×8×8 k-mesh, light settings) to 26 s (8 atoms, 256 k-points, spin-polarised, light settings) on 4 vCPUs (Intel Xeon), summing to 88 s.", "r²SCAN relaxation, 2 runs (4 atoms): 7 s (9×9×9 k-mesh, 3 steps) and 14 s (15×15×15 k-mesh, 4 steps) on 4 vCPUs (Intel Xeon).", "r²SCAN single point with band energies (4 atoms, 9×9×9 k-mesh, bands at 132 k-points): 10 s on 4 vCPUs (Intel Xeon).", "Together these used 9.1 vCPU-minutes."]}}